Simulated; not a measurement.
{"formula": "MgZnSe2", "space_group": "Pmn2_1", "property": "point defect", "of": {"defect": "Se on Zn's site"}, "method": {"name": "r²SCAN+rVV10 supercell at one k-point, searched from several starting structures in PBEsol, corrected for its size, and set against HSE06's band edges", "program": "VASP 6.6.1, with our DFT code for the band edges and the permittivity, and pydefect 0.10.1 for the correction", "known_error": "This sort of defect wasn't checked systematically, but donors' levels deeper than 0.1 eV were 0.4 eV from measured ones on average, and anion vacancies' 0.6 eV; formation energies were 0.5 eV off for Schottky and Frenkel pairs, nearly all in halides, and a like calculation of neutral oxygen vacancies was 0.8 eV off."}, "notes": ["Charges from +4 to −2 were calculated, in a supercell of 48 atoms whose images lie 9.8 Å apart. There, at one mean-value k-point, away from Γ, VASP relaxed 29 defect structures with PBEsol, and then, with r²SCAN+rVV10, the best at each charge that the defect held. A relaxation stops, often at its first step in the second functional, once it is predicted to gain under 4 meV more in the first or 8 meV in the second, and that gain is counted. One that runs out of steps may have up to 50 meV left. The size correction (after Kumagai and Oba) uses a static permittivity of 7.6 to 8.2 by axis.", "The remaining notes are on the crystal's structure and ground state.", "The gap in r²SCAN+rVV10 is typically 20 to 30% too narrow, by our tests."], "caution": "Some of these results are doubtful; see the notes after them.", "values": {"host_band_gap_eV": 3.01, "stable_charges": [2, 1, 0, -1, -2], "transition_levels": [{"charges": "+2/+1", "above_valence_band_eV": 0.27, "below_conduction_band_eV": 2.74}, {"charges": "+1/0", "above_valence_band_eV": 0.69, "below_conduction_band_eV": 2.32}, {"charges": "0/-1", "above_valence_band_eV": 1.89, "below_conduction_band_eV": 1.12}, {"charges": "-1/-2", "above_valence_band_eV": 1.98, "below_conduction_band_eV": 1.03}], "formation_energy_with_fermi_level_at_valence_band_top_eV": {"+2": 0.63, "+1": 0.9, "0": 1.59, "-1": 3.48, "-2": 5.46}, "formation_energy_with_fermi_level_in_mid_gap_eV": 1.59, "growth_for_these_energies": {"favours_the_defect": "most", "chemical_potentials_from_elements_at_0_K_eV": {"Se": -0.07, "Zn": -1.59}, "in_equilibrium_with": ["the phases into which the crystal would decompose, in its place", "solid MgSe from the Materials Project", "solid ZnSe from the Materials Project", "solid MgSe₂ from the Materials Project"]}, "opposite_growth": {"chemical_potentials_from_elements_at_0_K_eV": {"Se": -1.66, "Zn": 0.0}, "in_equilibrium_with": ["the phases into which the crystal would decompose, in its place", "elemental Zn", "solid ZnSe from the Materials Project"], "adds_to_formation_energy_eV": 3.18}, "unpaired_electrons": {"+2": 0, "+1": 1, "0": 0, "-1": 1, "-2": 0}, "capture_of_a_carrier": {"charge_before": -1, "captures": "hole", "zero_phonon_line_eV": 1.89, "relaxation_energy_eV": 0.94, "mean_phonon_energy_meV": 15, "huang_rhys_factor": 63.9, "classical_barrier_to_nonradiative_capture_eV": 0.24, "emission_peak_if_radiative_eV": 0.95, "emission_width_at_300_K_eV": 0.53}}, "structure": {"cell": {"a": 4.079, "b": 7.131, "c": 6.657}, "sites": [["Mg", "2a", 0, 0.0864, 0], ["Zn", "2a", 0, 0.4209, 0.499], ["Se", "2a", 0, 0.0958, 0.6168], ["Se", "2a", 0, 0.4262, 0.129]], "relaxed_in": "r²SCAN+rVV10", "starting_structure": "a calculated one from the Alexandria database"}, "ground_state": {"method": "r²SCAN+rVV10", "program": "our DFT code", "energy_above_hull_meV_per_atom": 27, "magnetic_order": "none"}, "notes_on_the_results": {"notes": ["Aligned by the mean electrostatic potential, HSE06's valence-band top lies 0.34 eV below r²SCAN+rVV10's, and its conduction-band bottom 0.18 eV above r²SCAN+rVV10's, whose gap is 2.50 eV with the supercell's settings. Unless it is said below, a deep level stays put while those edges move, so its depth changes by that edge's shift.", "At a charge of +2, it has 4 Se at 2.52 to 2.62 Å, where Zn had 4 Se at 2.46 Å. At a charge of +1, with one unpaired electron and 85% of the atoms' spin on two Se, it has 4 Se at 2.54 to 2.96 Å, where Zn had 4 Se at 2.46 Å, and lies 0.5 Å off the site. At a charge of 0, it has 3 Se at 2.51 to 2.62 Å, where Zn had 4 Se at 2.46 Å (of which 1 Se is now 3.39 Å away), and lies 1.0 Å off the site. At a charge of −1, with one unpaired electron and 82% of the atoms' spin on two Se, it has 3 Se at 2.58 to 3.03 Å and 2 Mg at 2.97 to 3.08 Å, where Zn had 4 Se at 2.46 Å (of which 1 Se is now 3.48 Å away), and lies 1.3 Å off the site. At a charge of −2, it has 1 Zn at 2.47 Å, 2 Se at 2.54 to 2.80 Å and 1 Mg at 2.65 Å, where Zn had 4 Se at 2.46 Å (of which 2 Se are now 3.60 to 3.63 Å away), and lies 1.8 Å off the site, and one Se atom has moved 1.4 Å away from the defect's site.", "These energies put the crystal 27 meV per atom above its competing phases of other formulas, which is within the functional's error, so it is taken as level with them, which narrows the chemical potentials' range or fixes them.", "At a charge of −1 the defect can capture a hole from the valence-band top, which frees 1.89 eV. The atoms then move, by 7.1 amu^½ Å in mass-weighted distance, and give 0.94 eV to phonons, so the emission peaks at 0.95 eV. Of that relaxation, 0.11 eV is the correction for the cell's size, mostly for the ions' polarisation beyond it. The motion and its forces are only those within the cell. By the forces that set off that motion, the phonons' mean energy is 15 meV, and so the Huang–Rhys factor is 64. That makes the band 0.28 eV wide at half its height in the cold, and 0.53 eV at 300 K. The two states' parabolas cross 0.24 eV up, which is the classical barrier to capture without light. Any error in HSE06's gap passes into these energies. Stiff modes rule the phonons' mean energy, so the Huang–Rhys factor is a lower bound. In our tests in GaN, this method's emission peaks were 0.15 to 0.9 eV too low.", "That near the valence-band top, and at so high a charge, (+2/+1) may not lie in the gap at all, given the error of the correction for the cell's size.", "With the Fermi level less than 0.28 eV below the conduction-band bottom its energy is below zero, so it would form until it had pushed the Fermi level back.", "The level (+2/+1) lies inside r²SCAN's own valence band, and would leave the gap if it moved with that edge to HSE06's. The charge −1 is stable by only 0.04 eV, which is within this method's error, so it may not be stable at all. Only the nearest neighbours are listed, so longer bonds may be left out. HSE06 often makes so wide a gap too narrow, by a few tenths of an eV or, in the widest, by over 2 eV, so levels may lie further from one edge or both than is given, and one just inside the true gap may be missed. The edges' error also passes into the formation energies of charged states, and of those with a shallow or localised carrier.", "Another form of this crystal is 3 meV per atom lower, so this one may be unstable to a distortion that this supercell can't hold."]}, "run_times": {"this_property": ["Our DFT code, r²SCAN single point, 2 runs (8 atoms): 9 s (54 k-points) and 15 s (192 k-points) on 4 vCPUs (AMD EPYC).", "Our DFT code, r²SCAN single point with band energies, 3 runs (8 atoms): from 8 s (54 k-points, bands at 4 k-points) to 15 s (108 k-points, bands at 4 k-points) on 4 vCPUs (AMD EPYC), summing to 37 s.", "Our DFT code, HSE06 single point (8 atoms, 54 k-points): 28 s on 16 vCPUs (AMD EPYC).", "Our DFT code, r²SCAN DFPT Γ-point phonons, permittivity and Born charges with their ground state (8 atoms, 90 k-points, further k-points of its own for the field's response): 63 s on 16 vCPUs (AMD EPYC).", "pydefect, finite-size charge corrections, 28 runs: 2 to 3 s each on 4 vCPUs (AMD EPYC), summing to 58 s.", "Its runs, timed or not, include those on the perfect crystal, and any on an element, but not those behind its hull of competing phases."]}}